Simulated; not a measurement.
{"formula": "Ti6AgSn", "space_group": "P-6m2", "property": "Mössbauer parameters", "of": {"nucleus": "119Sn"}, "method": {"name": "r²SCAN", "program": "dft", "known_error": "In our tests its isomer shifts missed 27 measured ones by 0.12 mm/s on average, and its splittings were typically a quarter off, and too large for tin(II)."}, "notes": ["The parameters are for atoms at rest. Velocities are for the γ ray of 23.87 keV. The splitting has the sign of eQVzz, for the excited level's tabulated quadrupole moment Q of −132 mb (Stone, IAEA, INDC(NDS)-0833, 2021).", "The hyperfine field rests on the calculated magnetic order, leaves out its orbital and dipolar parts, and isn't given as a value. At Sb in Pd₂MnSb it was 15% too large (Phys. Rev. C 13, OSTI 7362589).", "The isomer shift is against CaSnO₃ or SnO₂, from the density at the nucleus by a straight line that is fitted to the measured shifts of 27 sites. How well it ranks similar crystals hasn't been tested.", "Spin–orbit coupling is left out, which can move the gradients at and beside Sn. In our tests it moved some heavy elements' by next to nothing, and Bi's in Bi₂Se₃ by over half.", "The gradients are those of the magnetic state, whose order, uneven filling of the orbitals or slight distortion can give a site a gradient or an asymmetry that the structure's symmetry forbids.", "Where the asymmetry is near 1, the signs and Vzz's axis say little.", "The remaining notes are on the crystal's structure and ground state.", "r²SCAN can give a metal moments that are too large, or that the real one lacks, and can choose the wrong order."], "caution": "The crystal's structure or ground state is in some doubt; see the notes after the results.", "structure": {"cell": {"a": 5.852, "c": 4.781}, "sites": [["Ti", "3j", 0.4996, 0.5004, 0], ["Ti", "3k", 0.8315, 0.1685, 0.5], ["Ag", "1a", 0, 0, 0], ["Sn", "1d", "1/3", "2/3", 0.5]], "relaxed_in": "r²SCAN", "starting_structure": "a calculated one from the Alexandria database"}, "values": {"sites": {"Sn": {"isomer_shift_mm_per_s": 1.49, "quadrupole_splitting_mm_per_s": 0.12, "Vzz_1e21_V_per_m2": 1.25, "asymmetry": 0.99, "contact_hyperfine_field_T": null}}}, "ground_state": {"method": "r²SCAN", "program": "dft", "energy_above_hull_meV_per_atom": 63, "magnetic_order": "antiferromagnetic"}, "notes_on_the_results": {"notes": ["At Sn the asymmetry is so near 1 that the quadrupole splitting and Vzz have no sign.", "At Sn the calculation gives a contact hyperfine field of size 1.8 T.", "By Löwdin's projections, Sn's valence shell holds 1.37 s and 3.48 p electrons, of which the p orbital along the axis of Vzz holds 1.15 electrons, and the two across it 1.16 each on average. These counts move charge from anions to cations, so they compare only between sites with like neighbours, and to about 0.03 electron. In our tests an imbalance of under 0.2 electron followed the gradient poorly. In a few test crystals an s electron was worth about +3.6 mm/s of shift, and a p electron −0.4.", "The remaining notes are on the crystal's structure and ground state.", "In its magnetic order, a distortion strains the crystal by up to 1.0% and shifts atoms by up to 0.05 Å, which is averaged out in the structure that is given."]}, "run_times": {"this_property": ["r²SCAN single point with electric field gradients, 2 runs (16 atoms, spin-polarised): 2.7 min (320 k-points) and 4.3 min (640 k-points) on 16 vCPUs (AMD EPYC).", "r²SCAN single point (16 atoms, 550 k-points, spin-polarised): 7.8 min on 16 vCPUs (Intel Xeon).", "Together these used 4.0 vCPU-hours."]}}